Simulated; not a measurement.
{"formula": "Ra4La2RuSbO12", "space_group": "R-3m", "property": "Mössbauer parameters", "of": {"nucleus": "121Sb"}, "method": {"name": "r²SCAN", "program": "dft", "known_error": "In our tests its isomer shifts missed 16 measured ones by 0.5 mm/s on average, and its quadrupole couplings missed 83 measured ones of various elements, three of them Sb's, by 10% in the median."}, "notes": ["The parameters are for atoms at rest. Velocities are for the γ ray of 37.13 keV. The coupling is eQVzz, for the ground level's tabulated quadrupole moment Q of −543 mb (Stone, IAEA, INDC(NDS)-0833, 2021).", "The hyperfine field rests on the calculated magnetic order, leaves out its orbital and dipolar parts, and isn't given as a value. At Sb in Pd₂MnSb it was 15% too large (Phys. Rev. C 13, OSTI 7362589).", "The isomer shift is against InSb, from the density at the nucleus by a straight line that is fitted to the measured shifts of 16 sites. In our tests that line put InSb itself at +0.47 mm/s, and not at zero. How well it ranks similar crystals hasn't been tested.", "Spin–orbit coupling is left out, which can move the gradients at and beside Sb. In our tests it moved some heavy elements' by next to nothing, and Bi's in Bi₂Se₃ by over half.", "The gradients are those of the magnetic state, whose order, uneven filling of the orbitals or slight distortion can give a site a gradient or an asymmetry that the structure's symmetry forbids.", "The remaining notes are on the crystal's structure and ground state.", "Nearly all the compounds of Ra from which the hull is built are copies of like elements' compounds, so a missing competing phase is likelier than usual.", "The magnetic orders were compared without spin–orbit coupling, which is strong on Ru, and can change which is lowest.", "r²SCAN can choose the wrong magnetic order, or give one to a crystal that really has none."], "caution": "The crystal's structure or ground state is in some doubt; see the notes after the results.", "values": {"sites": {"Sb": {"isomer_shift_mm_per_s": 8.01, "quadrupole_coupling_mm_per_s": 0.07, "Vzz_1e21_V_per_m2": -0.161, "asymmetry": 0.19, "Vzz_axis": "at 50° to its shortest bond (to O)", "contact_hyperfine_field_T": null}}}, "structure": {"cell": {"a": 6.148, "c": 30.117}, "sites": [["Ra", "6c", 0, 0, 0.1237], ["Ra", "6c", 0, 0, 0.3738], ["La", "6c", 0, 0, 0.2502], ["Ru", "3a", 0, 0, 0], ["Sb", "3b", 0, 0, 0.5], ["O", "18h", 0.1511, 0.8489, 0.9624], ["O", "18h", 0.153, 0.847, 0.4616]], "relaxed_in": "r²SCAN", "starting_structure": "a guess, made by putting other elements into another crystal's structure, with its cell estimated from like compounds, by learned potentials and a fit to DFT's volumes"}, "ground_state": {"method": "r²SCAN", "program": "dft", "energy_above_hull_meV_per_atom": 1, "magnetic_order": "antiferromagnetic"}, "notes_on_the_results": {"notes": ["At Sb the calculation gives a contact hyperfine field of size 0.3 T.", "By Löwdin's projections, Sb's valence shell holds 0.95 s and 1.80 p electrons, of which the p orbital along the axis of Vzz holds 0.60 electrons, and the two across it 0.60 each on average. These counts move charge from anions to cations, so they compare only between sites with like neighbours, and to about 0.03 electron. In our tests an imbalance of under 0.2 electron followed the gradient poorly. In a few test crystals an s electron was worth about −19 mm/s of shift, and a p electron +1.", "The remaining notes are on the crystal's structure and ground state.", "The crystal's relaxation began in space group P-1 with 20 atoms in the primitive cell, and ended within 0.03 Å of the higher symmetry of space group R-3m.", "A non-collinear magnetic order, of which none was calculated, is likely to be lower.", "Without a U, the gap in r²SCAN of a compound with moments on an open d shell can be several times too narrow."]}, "run_times": {"this_property": ["r²SCAN single point with electric field gradients (40 atoms, 54 k-points, spin-polarised): 86 s on 16 vCPUs (Intel Xeon).", "r²SCAN single point (40 atoms, 54 k-points, spin-polarised): 1.7 min on 16 vCPUs (Intel Xeon).", "Together these used 50 vCPU-minutes."]}}